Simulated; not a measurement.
{"formula": "SrP2", "space_group": "P2_1/m", "property": "band gap", "method": {"name": "HSE06, without phonons or spin–orbit coupling", "program": "dft", "known_error": "In our tests HSE06 closed several narrow gaps, of up to 0.3 eV, and an optical one of 0.75 eV. A zero can also be false where the real crystal has a lower symmetry."}, "caution": "The crystal's structure or ground state is in some doubt; see the notes after the results.", "values": {"band_gap_eV": 0.0}, "measured": ["Measured on SrP2 (P21/c): band gap 1.3 eV (UV-vis spectroscopy)."], "structure": {"cell": {"a": 4.329, "b": 3.73, "c": 8.718, "beta": 99.71}, "sites": [["Sr", "2e", 0.0753, 0.25, 0.2251], ["P", "2e", 0.4805, 0.25, 0.9275], ["P", "2e", 0.652, 0.25, 0.4843]], "relaxed_in": "r²SCAN", "starting_structure": "a calculated one from the Alexandria database"}, "ground_state": {"method": "r²SCAN", "program": "dft", "energy_above_hull_meV_per_atom": 95, "band_gap_eV": 0.0, "magnetic_order": "none"}, "notes_on_the_results": {"notes": ["The remaining notes are on the crystal's structure and ground state.", "The crystal lies 95 meV per atom above another structure of this formula, one from the Materials Project in space group P2_1/c."]}, "run_times": {"this_property": ["HSE06 single point with band energies (6 atoms, 147 k-points, bands at 12 k-points): 21 s on 16 vCPUs (Intel Xeon)."]}}